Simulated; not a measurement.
{"property": "capture of carriers at a defect's level", "host": "Hf₀.₅Zr₀.₅O₂ in hafnia's polar orthorhombic form, with Hf and Zr in alternate (001) planes", "formula": "HfZrO4", "space_group": "Pc", "defect": "Ga on a site of Hf next to Ta on a site of Hf", "symbol": "Ga_Hf–Ta_Hf", "level": "(-2/-3)", "series": ["Capture at the levels of Ga_Hf–Ta_Hf in Hf₀.₅Zr₀.₅O₂ in hafnia's polar orthorhombic form, with Hf and Zr in alternate (001) planes", "Capture at the (-2/-3) level of Ga_Hf in Hf₀.₅Zr₀.₅O₂ in hafnia's polar orthorhombic form, with Hf and Zr in alternate (001) planes, alone and with a neighbouring defect", "Capture at the (-2/-3) level of Ta_Hf in Hf₀.₅Zr₀.₅O₂ in hafnia's polar orthorhombic form, with Hf and Zr in alternate (001) planes, alone and with a neighbouring defect"], "method": "Every value is calculated by DFT, and not measured, in our plane-wave PAW DFT code. Each is under its method's name: the screened hybrid HSE06; DD-r²SCAN, which is r²SCAN with a share of 1/ε∞ = 0.205 of unscreened exact exchange; the middle-range hybrid HISS; or plain r²SCAN, whose gap is too narrow. The cell has 144 sites, on r²SCAN's lattice, with one mean-value k-point and smooth cutoffs centred on 510 eV (HSE06 and HISS) and 540 eV (DD-r²SCAN and r²SCAN). Each charge's start came from a search of many sites, shapes and spins in r²SCAN and HSE06, on an earlier build. HSE06 relaxed those starts. To find two states that a downhill path joins, one charge's structure is then given the other charge and relaxed. Each method relaxed both states at those spins, and followed each along the line through the minima, with closed shells kept unpolarised. Lower electronic states were searched for at both minima's structures, and not at the other points. The points take a looser SCF tolerance than the default, which moved a test's energy by under 0.2 meV. Where the carrier leaves its orbital on the defect, the difference of the two curves is extended as a straight line. Levels have Kumagai and Oba's correction (Phys. Rev. B 89, 195205), and count from that method's own band edges. The ions beyond the cell are added, as a second vibration that a point charge displaces, to the relaxation energies, Huang–Rhys factors, light, barriers and cross-sections. Cross-sections follow Alkauskas, Yan and Van de Walle (Phys. Rev. B 90, 075202), on each method's anharmonic curves. All take HSE06's electron–phonon coupling with the bands within 26 meV of the edge, uncorrected for the cell's charge, and a point charge's Sommerfeld factor at HSE06's harmonic mean mass. That analysis is by our own code. There is no spin–orbit coupling, dispersion term, vibrational entropy or narrowing of the gap by vibrations.", "lab_check": {"result": "This kind missed most of the marks that were set before it was compared with measurements. Only its levels passed. The figures are HSE06's, mostly for Si, Ge and GaN, and no gate oxide or silicon nitride was checked.", "levels": "Passed in HSE06 and DD-r²SCAN, and missed in the other two. 55 of 57 were found, and missed by 0.13 eV on average (10% of the gap), and by up to 0.67. DD-r²SCAN's missed by 0.13, HISS's by 0.18 and r²SCAN's by 0.28. Differences within a host missed by 0.14 eV, which is 90% of their mean size, though those over 0.2 eV had the right sign in 93% of pairs. The only three in oxides (Ga₂O₃ and ZnO) were all about 0.4 eV too shallow (34 to 71% of their depth). HSE06's gaps of GaN and AlN are 8% too narrow, and the other hybrids' 5 to 16% too wide. Oxides' gaps may be further off.", "relaxation_energies": "Missed. 20 were too large by 0.17 eV on average (53% of the measured mean), as an offset and not a factor, and the other hybrids' were larger still. In GaN about 0.07 eV of that comes from how the measured ones are defined. Changes within a host were good to 28%, and those over 0.1 eV had the right sign in 96% of pairs. Ten phonon energies were 37% too low, largely as they leave out the ions beyond the cell.", "light": "Missed. All 16 energies were too low, by 0.45 eV on average (17%; DD-r²SCAN's missed by 12% and HISS's by 11%) and by up to 1.3 in ZnO, though changes over 0.2 eV within a host all had the right sign. Ten widths in GaN were within 11% on average, but their order was unreliable.", "cross_sections": "Missed badly. 30 of 44 got a value. The 16 that release under three times their relaxation energy were off by a median factor of 10, and by up to 10⁵. The other 14 were off by a median factor of about 6,000, and by up to 10¹⁰ or more, nearly all too low, as were all 7 at attractive centres.", "barriers": "Missed. The cross-sections' own had a value for only 11, which missed by 0.02 eV on average, or as much as their size. Of the 16 classical barriers on the curves, 8 were under 0.1 eV, and the rest were 0.12 to 2.3 eV. So a high barrier or a small cross-section here doesn't show that the real capture is slow."}, "known_error": "A random sample, of 69 levels of 25 defects, was repeated in HSE06 in a cell about twice as large, at one k-point. In gaps over 2 eV the levels moved by 0.3% of the gap on average, the relaxation energies by 1.5% of their mean and the barriers by 5% of theirs. In narrower gaps those were 1.3%, 7% and 27%, the last mostly in a few cases. Cross-sections typically moved under twofold, but at worst by over 10⁵ (in Ge). By the later, fuller set of those repeats, about one in nine distances between the minima, and one in seven Huang–Rhys factors, moved by 10% or more. Searching 26 crossings in all coordinates changed their barriers by about 20% of their mean, and lowered 5 by over 0.1 eV. In a small cell, VASP's HSE06 repeated 172 sums of the two relaxation energies to 0.3% of their mean in the wider gaps, and to 0.5% in the narrower. In one more it ended in another electronic state, and was 55% higher. A barrier that rests on an extended curve is rough. Searching 61 defects again, with three times the random moves, found a lower state at 7 of their 183 stable charges (4%).", "definitions": "Q is the mass-weighted distance along the straight line from the higher charge's minimum (x = 0) to the lower's (x = 1). A charge's relaxation energy is its energy at the other's structure above its own minimum. Its phonon energy is from the cell's curvature along Q about that minimum, and its Huang–Rhys factor counts the phonons in its relaxation. A barrier on the curves is the least classical energy at which the two states meet, with the carrier at its band's edge. Tunnelling or a crossing off the line can make a real activation energy far lower, and a repulsive centre's field adds to it. Marcus's is (released − λ)²/4λ, for the mean relaxation energy λ, where the two are within twofold. A capture is inverted if it releases more than the final charge's relaxation energy. Light's energies are vertical ones, between the level and that band's edge. They're given where they lie in the gap and both charges keep the carrier on the defect, and don't show that it glows. A width is at half height, for a Gaussian. It takes one vibration along the line for all those in the cell, and so is narrower than they would give wherever soft and stiff ones both take part. A cross-section is for direct capture by many phonons alone, into one final structure, and is the coefficient over √(3kT/m), with the density-of-states mass. It leaves out capture through excited or hydrogen-like states, other vibrations, Auger capture and light, so a real one can be far larger. The carrier is taken to be in its band, though many oxides trap holes by themselves. A host's atom between the sites, with an empty site beside it, has sometimes just swung aside by about 1 Å, with its bonds whole. A small v is a vacancy.", "notes_with_values_in_HSE06_unless_they_name_another_method": ["In this host HSE06 traps a hole with no defect, about 0.35 eV from its band's edge. So a defect binds one only by as much as its level is deeper than that.", "Some of these results are doubtful; see the notes after them."], "band_gap_eV": {"HSE06": 5.62, "DD-r²SCAN": 6.33, "HISS": 6.49, "r²SCAN": 4.47}, "level_above_valence_band_eV": {"HSE06": 5.29, "DD-r²SCAN": 5.63, "HISS": 5.86, "r²SCAN": 4.5}, "distance_between_the_minima_u½Å": {"HSE06": 1.54, "DD-r²SCAN": 1.6, "HISS": 1.52, "r²SCAN": 1.58}, "longest_move_of_an_atom_Å": {"HSE06": 0.12, "DD-r²SCAN": 0.12, "HISS": 0.13, "r²SCAN": 0.1}, "part_of_each_relaxation_energy_from_ions_beyond_the_cell_eV": 0.29, "states": [{"charge": -2, "net_spin_μB": 0, "structure_in_HSE06": "One Ga lies on a 7-fold site of Hf, with 5 O at 1.98 to 2.52 Å. One Ta lies on a 7-fold site of Hf, with 7 O at 1.89 to 2.17 Å. Those two atoms are 3.67 Å apart.", "relaxation_energy_eV": {"HSE06": 0.84, "DD-r²SCAN": 0.9, "HISS": 0.96, "r²SCAN": 0.69}, "phonon_energy_meV": {"HSE06": 45, "DD-r²SCAN": 45, "HISS": 50, "r²SCAN": 37}, "Huang_Rhys_factor": {"HSE06": 16.0, "DD-r²SCAN": 17.0, "HISS": 17.0, "r²SCAN": 14.0}}, {"charge": -3, "net_spin_μB": 1, "structure_in_HSE06": "One Ga lies on a 7-fold site of Hf, with 5 O at 1.99 to 2.56 Å. One Ta lies on a 7-fold site of Hf, with 7 O at 1.94 to 2.22 Å. Those two atoms are 3.68 Å apart.", "relaxation_is_a_rough_one_from_an_extended_curve_in": "r²SCAN", "relaxation_energy_eV": {"HSE06": 0.72, "DD-r²SCAN": 0.82, "HISS": 0.92, "r²SCAN": 0.55}, "phonon_energy_meV": {"HSE06": 42, "DD-r²SCAN": 43, "HISS": 48, "r²SCAN": 32}, "Huang_Rhys_factor": {"HSE06": 14.0, "DD-r²SCAN": 16.0, "HISS": 16.0, "r²SCAN": 12.0}}], "electron_capture": {"reaction": "Ga_Hf–Ta_Hf(-2) + e⁻ → Ga_Hf–Ta_Hf(-3)", "centre": "repulsive", "energy_released_eV": {"HSE06": 0.33, "DD-r²SCAN": 0.7, "HISS": 0.64, "r²SCAN": -0.04}, "barrier_on_the_curves_eV": {"HSE06": 0.06, "DD-r²SCAN": 0.0, "HISS": 0.02}, "Marcus's_barrier_eV": {"HSE06": 0.06, "DD-r²SCAN": 0.01, "HISS": 0.02, "r²SCAN": 0.17}, "absorbed_light_that_frees_the_carrier_eV": {"HSE06": 1.17, "DD-r²SCAN": 1.6, "HISS": 1.6, "r²SCAN": 0.65}, "direct_multiphonon_cross_section_at_300_K_cm²": {"HSE06": 3e-19, "DD-r²SCAN": 2.4e-18, "HISS": 1e-18, "r²SCAN": 2.7e-21}, "its_range_among_the_hybrids_in_decades": 0.9, "in_HSE06": {"coupling_eV_per_u½Å": 0.03, "coupling_taken_at": "Ga_Hf–Ta_Hf(-3)", "Sommerfeld_factor_at_300_K": 0.0004, "coefficient_at_300_K_cm³_per_s": 2.6e-12, "cross_section_cm²": {"150 K": 2e-20, "450 K": 1.1e-18}, "its_activation_energy_near_300_K_eV": 0.09}}, "hole_capture": {"reaction": "Ga_Hf–Ta_Hf(-3) + h⁺ → Ga_Hf–Ta_Hf(-2)", "centre": "attractive", "energy_released_eV": {"HSE06": 5.29, "DD-r²SCAN": 5.63, "HISS": 5.86, "r²SCAN": 4.5}, "barrier_on_the_curves_eV": {"HSE06": "over 2.5", "DD-r²SCAN": "over 2.5", "HISS": "over 2.5", "r²SCAN": "over 2.5"}, "Marcus's_barrier_eV": {"HSE06": "over 2.5", "DD-r²SCAN": "over 2.5", "HISS": "over 2.5", "r²SCAN": "over 2.5"}, "emitted_light_eV": {"HSE06": 4.45, "DD-r²SCAN": 4.73, "HISS": 4.9, "r²SCAN": 3.82}, "its_width_at_0_K_eV": {"HSE06": 0.52, "DD-r²SCAN": 0.53, "HISS": 0.56, "r²SCAN": 0.47}, "doubts_on_the_cross_section": "In HSE06 the capture releases over three times its relaxation energy, where one vibration gives far too little, and other routes usually take over. An attractive centre often captures much faster through its hydrogen-like states.", "direct_multiphonon_cross_section_at_300_K_cm²": {"HSE06": "under 1e-24", "DD-r²SCAN": "under 1e-24", "HISS": "under 1e-24", "r²SCAN": "under 1e-24"}, "in_HSE06": {"coupling_eV_per_u½Å": 0.02, "coupling_taken_at": "Ga_Hf–Ta_Hf(-2)", "Sommerfeld_factor_at_300_K": 27.0}}, "agreement_between_methods": {"the_level_lies": {"in the gap's upper half": "HSE06, DD-r²SCAN and HISS", "outside the gap": "r²SCAN"}, "the_lower_barrier_on_the_curves_is": {"the electron's": "HSE06, DD-r²SCAN, HISS and r²SCAN"}, "the_electron's_capture_is": {"not inverted": "HSE06, DD-r²SCAN, HISS and r²SCAN"}, "the_hole's_capture_is": {"inverted": "HSE06, DD-r²SCAN, HISS and r²SCAN"}, "range_of_λ_among_the_hybrids_as_percent_of_its_mean": 18}, "atoms_in_HSE06": {"orbital_that_takes_the_carrier": "By Löwdin's projections at x = 0.5 and one k-point, which can make like atoms differ, it has 61% on Ta1 (mostly d), and 3% on the half of the atoms that is furthest from the defect.", "bonds_and_near_distances_that_change_most_Å_from_-2_to_-3": ["Zr3–O3 2.298 → 2.170", "Zr4–O4 2.251 → 2.139", "O4–Ta1 2.018 → 2.114", "O3–Ta1 1.990 → 2.081", "Zr4–O13 2.309 → 2.379", "O7–Ta1 2.158 → 2.223"], "columns": "atom | place at x = 0, in Å from the defect's middle | move to x = 1, in Å | moments at x = 0 and 1, in μB | Bader charges likewise", "nearest_atoms": ["Ga1 | -1.36 1.23 -0.09 | 0.01 0.01 0.01 | 0.00 0.00 | 1.03 1.00", "Ta1 | 1.36 -1.23 0.09 | 0.02 0.00 0.03 | 0.00 0.66 | 3.04 2.67", "O1 | 0.24 -0.75 -1.35 | 0.03 -0.03 -0.05 | 0.00 0.01 | -1.31 -1.34", "O2 | -2.26 2.91 -0.63 | 0.00 0.01 0.00 | 0.00 0.00 | -1.36 -1.36", "O3 | 0.02 -0.37 1.29 | -0.06 -0.02 0.10 | 0.00 0.03 | -1.32 -1.34", "O4 | 0.53 -3.01 -0.38 | -0.05 -0.06 -0.05 | 0.00 0.02 | -1.35 -1.36", "O5 | 3.02 -2.21 -0.61 | 0.00 -0.04 -0.07 | 0.00 0.02 | -1.37 -1.38", "O6 | 1.84 -2.25 1.90 | 0.00 0.00 0.01 | 0.00 0.00 | -1.36 -1.37", "O7 | 2.46 0.18 -1.11 | 0.04 0.04 -0.03 | 0.00 0.02 | -1.37 -1.38", "O8 | 2.56 0.08 1.33 | 0.00 0.05 0.04 | 0.00 0.02 | -1.37 -1.39", "O9 | 0.51 2.18 -0.67 | 0.00 0.03 -0.01 | 0.00 0.01 | -1.36 -1.36", "O10 | -0.82 2.10 1.92 | 0.00 0.02 -0.03 | 0.00 0.00 | -1.34 -1.34", "O11 | -2.85 0.12 1.37 | -0.01 0.01 0.00 | 0.00 0.00 | -1.35 -1.36", "O12 | -3.31 -0.17 -1.34 | 0.01 0.01 0.00 | 0.00 0.00 | -1.34 -1.34", "Zr1 | -1.67 -1.10 -2.26 | 0.02 0.00 0.01 | 0.00 0.02 | 2.66 2.65", "Zr2 | 0.92 1.12 -2.36 | -0.01 -0.04 0.04 | 0.00 0.02 | 2.71 2.70", "Zr3 | -1.71 -1.19 2.56 | 0.02 0.01 0.00 | 0.00 0.02 | 2.73 2.72", "Zr4 | 0.95 -3.87 -2.41 | -0.01 0.04 0.04 | 0.00 0.02 | 2.73 2.72", "O13 | 2.55 -4.91 -3.72 | 0.02 -0.02 0.00 | 0.00 0.00 | -1.39 -1.39"]}, "curves_in_HSE06": {"columns": "x | Q in u½Å | the cell's energy in eV above its own minimum, of Ga_Hf–Ta_Hf(-2) | of Ga_Hf–Ta_Hf(-3). Brackets mark a point that the curve leaves out, as one charge's electrons are changing their state there or before it, and a dash one that wasn't obtained.", "points": ["-2.06 | -3.18 | 2.613 | –", "-1.53 | -2.37 | 1.410 | –", "-1.02 | -1.57 | 0.608 | –", "-0.50 | -0.77 | 0.144 | (0.709)", "0.00 | 0.00 | 0.000 | 0.438", "0.25 | 0.39 | 0.035 | 0.264", "0.50 | 0.77 | 0.140 | 0.121", "0.75 | 1.16 | 0.312 | 0.031", "1.00 | 1.54 | 0.552 | 0.000", "1.53 | 2.36 | 1.286 | 0.148", "2.07 | 3.19 | 2.331 | 0.608", "2.61 | 4.02 | 3.708 | 1.408", "3.17 | 4.89 | 5.452 | 2.611"]}, "host_crystal": {"primitive_cell_Å": ["0.0000 5.0511 0.0000", "-0.0077 0.0000 5.0781", "5.2654 0.0000 -0.0080"], "supercell_matrix": [[-2, 1, -1], [1, -2, -1], [-1, -2, 1]], "nearest_image_Å": 12.5, "means_over_directions_in_r²SCAN": {"optical_permittivity": 4.88, "static_permittivity": 23.6, "mean_longitudinal_optical_phonon_meV": 83}, "masses_of_one_band_and_valley_in_HSE06": {"electron": {"density_of_states": 1.8, "harmonic_mean": 1.8}, "hole": {"density_of_states": 2.5, "harmonic_mean": 1.7}}}, "notes_on_the_results": {"notes_with_values_in_HSE06_unless_they_name_another_method": ["In r²SCAN the level lies outside the gap, so one of the two charges would give up its carrier to a band."]}, "run_times": ["HSE06 relaxation and search for lower electronic states in our DFT code, 3 runs (144 atoms): 34 to 43 s each on one H100.", "HSE06 in our DFT code: both charges' relaxations, the points of both curves, and the searches for lower electronic states (144 atoms): 247 s on one H100.", "HSE06 relaxation of the perfect supercell, and band edges in the primitive cell, in our DFT code (144 atoms): 24 s on one H200.", "HSE06 electron–phonon couplings with the band edges in our DFT code (144 atoms): 151 s on one H100.", "DD-r²SCAN in our DFT code: both charges' relaxations, the points of both curves, and the searches for lower electronic states (144 atoms): 310 s on one H100.", "DD-r²SCAN relaxation of the perfect supercell, and band edges in the primitive cell, in our DFT code (144 atoms): 24 s on one H200.", "HISS in our DFT code: both charges' relaxations, the points of both curves, and the searches for lower electronic states (144 atoms): 446 s on one H100.", "HISS relaxation of the perfect supercell, and band edges in the primitive cell, in our DFT code (144 atoms): 34 s on one H200.", "r²SCAN in our DFT code: both charges' relaxations, the points of both curves, and the searches for lower electronic states (144 atoms): 865 s on 32 vCPUs (Intel Xeon 6975P-C).", "r²SCAN relaxation of the perfect supercell, and band edges in the primitive cell, in our DFT code (144 atoms): 17 s on 32 vCPUs (AMD EPYC)."]}